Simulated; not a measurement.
{"formula": "Ba9PdPt3", "space_group": "P2_1/m", "property": "relaxed structure and formation energy", "method": {"name": "r²SCAN", "program": "our DFT code", "known_error": "On alloys and other crystals with few anions or none in our tests, it missed measured formation enthalpies by 0.05 eV per atom and volumes by 1.5% on average. Its competing phases and elements may have used any of our builds. Put on one zero, their energies agreed within 0.13 meV per atom in nine of ten, but about one magnetic run in fifty ended in another state."}, "notes": ["A learned potential took the relaxation's first steps, and DFT finished it. No distortion of lower symmetry was looked for, except any that an order of spins or orbitals brings, so the crystal may be unstable against one.", "The values with spin–orbit coupling rest on a further run, with no atom moved. All the others leave it out. In our tests on six compounds, our DFT code and VASP differed by 0.01 eV per atom on average in the coupling's effect on the formation energy.", "The hull is built from a list of measured and predicted phases of these elements, in the same method. Most of those were relaxed by a learned potential and then loosely by DFT, which in a few left the potential's cell as it was.", "In our tests the cohesive energies of 22 transition metals missed by 0.4 eV per atom on average, and a compound carries its elements' errors in proportion.", "The states at the Fermi level are averaged over about 0.1 eV.", "A label such as Ba1 counts that element's sites, in the structure's order.", "The formation energy is relative to bcc Ba, fcc Pd (ferromagnetic in r²SCAN, unlike the real metal; the moments lower that metal by about 10 meV per Pd atom) and fcc Pt.", "Our list of phases has no other structure of this formula, so none was compared."], "values": {"formation_energy_eV_per_atom": -0.563, "energy_above_hull_meV_per_atom": 53, "cohesive_energy_eV_per_atom": 3.6, "band_gap_eV": 0.0, "states_at_fermi_level_per_eV_per_atom": 0.65, "unenhanced_sommerfeld_coefficient_mJ_per_K2_per_mol_of_atoms": 1.54, "density_g_per_cm3": 5.48, "volume_Å3_per_atom": 44.92, "magnetic_order": "none", "formation_energy_with_spin_orbit_eV_per_atom": -0.53, "band_gap_with_spin_orbit_eV": 0.0, "states_at_fermi_level_with_spin_orbit_per_eV_per_atom": 0.66, "dimensions_of_bonding": 3, "is_polar": false, "nearest_neighbours_Å": {"Ba–Pt": 3.07, "Ba–Pd": 3.2}, "neighbours": {"Ba1 and Ba6": "2 Pt at 3.07 to 3.15 Å (136 to 137° apart)", "Ba2 and Ba3": "2 Pt at 3.19 to 3.21 Å and 1 Pd at 3.20 Å", "Ba4": "2 Pt at 3.12 and 3.22 Å, 1 Pd at 3.44 Å and 1 Ba at 4.05 Å", "Ba5": "2 Pt at 3.09 and 3.15 Å (92° apart) and 2 Pd at 3.58 and 4.00 Å", "Pd": "8 Ba at 3.20 to 4.00 Å", "Pt1 and Pt2": "6 Ba at 3.07 to 3.22 Å [octahedron, angles 85 to 95°]"}, "lowest_mixture_of_other_formulas": [{"formula": "Ba2Pt", "space_group": "R-3m", "share_of_atoms": 0.462, "formation_energy_eV_per_atom": -0.723, "structure_is_from": "Alexandria"}, {"formula": "Ba3Pt", "space_group": "R-3", "share_of_atoms": 0.308, "formation_energy_eV_per_atom": -0.579, "structure_is_from": "our own calculations"}, {"formula": "Ba2Pd", "space_group": "R3m", "share_of_atoms": 0.231, "formation_energy_eV_per_atom": -0.452, "structure_is_from": "OQMD"}], "energy_above_that_mixture_meV_per_atom": 53}, "structure": {"cell": {"a": 7.827, "b": 11.667, "c": 12.858, "beta": 95.91}, "sites": [["Ba", "2e", 0.1345, 0.25, 0.9639], ["Ba", "2e", 0.2827, 0.25, 0.6305], ["Ba", "2e", 0.3879, 0.25, 0.3055], ["Ba", "4f", 0.1397, 0.5766, 0.7838], ["Ba", "4f", 0.2404, 0.5628, 0.4608], ["Ba", "4f", 0.3455, 0.5677, 0.123], ["Pd", "2e", 0.0383, 0.25, 0.4147], ["Pt", "2a", 0, 0, 0], ["Pt", "4f", 0.4503, 0.0028, 0.6686]], "relaxed_in": "r²SCAN", "before_relaxation": {"source": "a calculated one from the Alexandria database", "space_group": "P2_1/m", "cell": {"a": 7.857, "b": 11.755, "c": 12.97, "beta": 95.72}, "sites": [["Ba", "2e", 0.14, 0.25, 0.9662], ["Ba", "2e", 0.2827, 0.25, 0.6327], ["Ba", "2e", 0.3898, 0.25, 0.3059], ["Ba", "4f", 0.1361, 0.5761, 0.7839], ["Ba", "4f", 0.2391, 0.5625, 0.4605], ["Ba", "4f", 0.3474, 0.5691, 0.1215], ["Pd", "2e", 0.0346, 0.25, 0.416], ["Pt", "2a", 0, 0, 0], ["Pt", "4f", 0.4505, 0.0031, 0.6692]]}}, "notes_on_the_results": {"notes": ["No lower state came from starting with parallel spins."]}, "run_times": {"relaxation_and_ground_state": ["The learned potential PET-MAD, first guess at the structure, which DFT may not use (26 atoms): 12 s on 4 vCPUs (AMD EPYC).", "Our DFT code, r²SCAN single point, 4 runs (26 atoms): from 34 s (36 k-points, light settings) to 87 s (36 k-points, spin-polarised, light settings) on 16 vCPUs (Intel Xeon), summing to 4.0 min.", "Our DFT code, r²SCAN relaxation, 2 runs (26 atoms): 72 s (90 k-points, 2 steps) and 89 s (40 k-points, 5 steps) on 16 vCPUs (Intel Xeon).", "Our DFT code, r²SCAN single point with band energies (26 atoms, 40 k-points, bands at 99 k-points): 2.3 min on 16 vCPUs (Intel Xeon).", "Our DFT code, r²SCAN single point with density of states (26 atoms, 16 k-points, 128-point k-mesh for the density of states): 47 s on 16 vCPUs (Intel Xeon).", "Our DFT code, r²SCAN+SOC single point with density of states (26 atoms, 16 k-points, 128-point k-mesh for the density of states): 2.5 min on 16 vCPUs (Intel Xeon).", "Together these used 3.3 vCPU-hours."]}}